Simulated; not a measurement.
{"formula": "Sr3AlV2O9", "space_group": "P-3m1", "property": "magnetic ordering temperature, exchange couplings and magnons", "method": {"name": "r²SCAN linear response, with a classical Monte Carlo", "program": "The DFT code and UppASD 6.0.2"}, "notes": ["These values belong to the calculated collinear order, which may well not be the real one, and another order would have others.", "The spins are turned slightly, with all the electrons free to relax, and the energy is mapped on E = −Σ J e·e over pairs of unit vectors, so a positive J favours parallel spins.", "The response leaves out the U with which the crystal was relaxed.", "The Curie–Weiss temperature is much rougher than an ordering temperature, and can have the wrong sign where couplings compete.", "A coupling's neighbours are the number of such pairs that an atom of its first site has, on average.", "The remaining notes are on the crystal's structure and ground state.", "r²SCAN+U can choose the wrong magnetic order, or give one to a crystal that really has none.", "A U can give moments to a compound with one d electron that really has none, as it does the metal SrVO₃, and VO₂, whose ions really pair."], "caution": "Some of these results are doubtful; see the notes after them.", "structure": {"cell": {"a": 5.385, "c": 6.611}, "sites": [["Sr", "1a", 0, 0, 0], ["Sr", "2d", "1/3", "2/3", 0.3324], ["Al", "1b", 0, 0, 0.5], ["V", "2d", "1/3", "2/3", 0.8253], ["O", "3e", 0.5, 0, 0], ["O", "6i", 0.1671, 0.8329, 0.6671]], "relaxed_in": "r²SCAN+U (U = 1 eV on V)", "starting_structure": "a calculated one from the Alexandria database"}, "values": {"curie_temperature_K": 246, "mean_field_temperature_K": 378, "curie_weiss_temperature_K": 378, "model_keeps_the_order": true, "magnon_bandwidth_meV": 608, "mean_spins_with_what_they_induce_μB": {"V": 0.5}, "chief_couplings": [{"pair": "V–V", "distance_Å": 3.87, "neighbours": 3, "J_meV": 23.2}, {"pair": "V–V", "distance_Å": 5.31, "neighbours": 3, "J_meV": 3.0}, {"pair": "V–V", "distance_Å": 5.38, "neighbours": 6, "J_meV": 4.0}, {"pair": "V–V", "distance_Å": 6.61, "neighbours": 2, "J_meV": -1.2}, {"pair": "V–V", "distance_Å": 6.63, "neighbours": 3, "J_meV": -2.4}, {"pair": "V–V", "distance_Å": 8.54, "neighbours": 6, "J_meV": 1.1}]}, "ground_state": {"method": "r²SCAN+U", "program": "dft", "energy_above_hull_meV_per_atom": 56, "magnetic_order": "ferromagnetic", "kind_of_order_is_decided_in_this_method": false}, "notes_on_the_results": {"notes": ["An oxide or a halide without a gap is often a false metal, whose couplings can be far from the real crystal's.", "In this calculation it is a metal.", "All of one atom's couplings add up to: V +97.8 meV. The model fades them out between 12 and 24 Å, and each sum is of the faded ones, though the chief couplings are given whole.", "In the model this order is stable against every small turn, so no spiral, canting or other order lies lower.", "Moments this small change their size as they turn, which the model leaves out, so the temperatures may be wrong by a factor of two or more.", "The magnons are from linear spin-wave theory without anisotropy, and the stiffness D of ħω = Dq² is 848 meV Å², the geometric mean of three principal values that run from 450 to 1200. That is an exchange stiffness A of 2.0 pJ/m. But the long waves depend too much on distant couplings for that to be given as a value. The higher magnons would be broadened by the electrons' spin flips. The model holds these small moments at a fixed size, so its magnons may be far off.", "The response is on a k-mesh of 486 points, with a smearing of 0.1 eV.", "A metal's distant couplings converge slowly. In our test on 142 metals of up to 16 atoms, by the force theorem, a k-mesh 1.5 times as fine, with the couplings faded out by 36 Å, changed the mean-field temperature by a median 1%. It changed those stiffnesses and magnon speeds that we would give as values by a median 3%, and one in ten by over 14%, and it reversed the order's stability against small turns in 9 of the metals.", "The remaining notes are on the crystal's structure and ground state.", "The magnetic order is undecided, since the lowest states are too close to rank with confidence.", "The V ions lie on a symmetry axis and, by a rough count from the net moment, may have their d level partly filled, and no run started from a Jahn–Teller distortion that alternates from ion to ion. So r²SCAN+U could have missed a gap that needs such a distortion, or an order of the orbitals or charges.", "The ground state's Fermi level lies about 0.5 eV above a gap of about 1.0 eV, with 1 electron between them for every 15 atoms.", "The crystal comes out as a metal with its U, which suits insulators: a U favours moments, and an order of charges or orbitals that would open a gap can be missed."]}, "run_times": {"this_property": ["r²SCAN single point (15 atoms, 100 k-points, spin-polarised, light settings): 22 s on 4 vCPUs (Intel Xeon).", "r²SCAN single point with exchange couplings (15 atoms, 486 k-points, spin-polarised): 8.2 min on 8 vCPUs (Intel Xeon).", "UppASD, classical Heisenberg Monte Carlo temperature scan with the model's ground state and spin waves (2 spins and 681 couplings per cell, supercells of some thousands of spins): 4.9 min on 2 vCPUs (AMD EPYC).", "Together these used 77 vCPU-minutes."]}}